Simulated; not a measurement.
{"formula": "TiO", "space_group": "Cm", "property": "relaxed structure and formation energy", "method": {"name": "r²SCAN+U (U = 1.4 eV on Ti)", "program": "dft", "known_error": "On oxides and halides with a U in our tests, it missed measured formation enthalpies by 0.03 eV per atom and volumes by 1% on average. Its competing phases and elements may have used any of our builds. Put on one zero, their energies agreed within 0.13 meV per atom in nine of ten, but about one magnetic run in fifty ended in another state."}, "notes": ["A learned potential took the relaxation's first steps, and DFT finished it. No distortion of lower symmetry was looked for, except any that an order of spins or orbitals brings, so the crystal may be unstable against one.", "The hull is built from a list of measured and predicted phases of these elements, in the same method. Most of those were relaxed by a learned potential and then loosely by DFT, which in a few left the potential's cell as it was.", "The energies of the metals with a U, and of O₂, F₂ and Cl₂, each have a shift that is fitted to measured formation enthalpies.", "The states at the Fermi level are averaged over about 0.1 eV.", "A label such as Ti1 counts that element's sites, in the structure's order.", "The formation energy is relative to Ti's fitted energy and O₂'s fitted energy.", "r²SCAN+U can choose the wrong magnetic order, or give one to a crystal that really has none.", "A U can give moments to a compound with one d electron that really has none, as it does the metal SrVO₃, and VO₂, whose ions really pair."], "caution": "Some of these results are doubtful; see the notes after them.", "values": {"formation_energy_eV_per_atom": -2.553, "energy_above_hull_meV_per_atom": 68, "band_gap_eV": 0.0, "states_at_fermi_level_per_eV_per_atom": 0.11, "unenhanced_sommerfeld_coefficient_mJ_per_K2_per_mol_of_atoms": 0.25, "density_g_per_cm3": 4.84, "volume_Å3_per_atom": 10.96, "magnetic_order": "ferrimagnetic", "kind_of_order_is_decided_in_this_method": true, "net_moment_μB_per_formula_unit": 0.42, "dimensions_of_bonding": 3, "is_polar": true, "nearest_neighbours_Å": {"Ti–O": 1.98}, "neighbours": {"Ti1": "5 O (3 at 2.11, 1 at 2.17 and 1 at 2.21 Å) and 7 Ti at 2.77 to 3.05 Å", "Ti2": "5 O at 2.11 to 2.22 Å and 8 Ti at 2.77 to 3.06 Å", "Ti3 and Ti7": "5 O at 2.07 to 2.27 Å and 4 Ti at 2.77 to 2.87 Å [TiO₅ square pyramid]", "Ti4": "4 O at 2.06 to 2.17 Å and 8 Ti at 2.82 to 2.99 Å", "Ti5 and Ti6": "6 O at 1.98 to 2.29 Å and 1 Ti at 2.73 Å [TiO₆ octahedron, uneven bonds, angles 83 to 100°]", "O1, O2 and O4": "5 Ti at 2.06 to 2.18 Å", "O3 and O6": "6 Ti at 2.11 to 2.29 Å", "O5": "4 Ti at 1.98 to 2.11 Å", "O7": "5 Ti at 2.08 to 2.22 Å"}, "lowest_mixture_of_other_formulas": [{"formula": "Ti2O3", "space_group": "Immm", "share_of_atoms": 0.833, "formation_energy_eV_per_atom": -3.146, "structure_is_from": "OQMD"}, {"formula": "Ti", "share_of_atoms": 0.167}], "energy_above_that_mixture_meV_per_atom": 68}, "measured": ["Measured on TiO (NaCl type, Fm-3m): density 4.93 g/cm³ (vacancies on both sublattices).", "Measured on TiO (fcc, Fm-3m): density 4.95 g/cm³.", "Measured on TiO (cubic, Fm-3m): density 4.917 g/cm³ (298 K, macroscopic density, quenched from 1000 C, vacancy-containing).", "Measured on TiO (cubic, Fm-3m): formation enthalpy -519.7 kJ/mol (298 K).", "Measured on TiO (phase not stated): formation enthalpy -519.7 kJ/mol (298 K).", "Measured on TiO (phase not stated): formation enthalpy -520 kJ/mol.", "Measured on TiO (Fm-3m): volume 9.11 Å³/atom (diffraction)."], "structure": {"cell": {"a": 9.473, "b": 4.211, "c": 8.57, "beta": 116.15}, "sites": [["Ti", "2a", 0, 0, 0], ["Ti", "2a", 0.0023, 0, 0.4845], ["Ti", "2a", 0.2261, 0, 0.3586], ["Ti", "2a", 0.4974, 0, 0.2348], ["Ti", "2a", 0.5133, 0, 0.7491], ["Ti", "2a", 0.7434, 0, 0.6395], ["Ti", "2a", 0.777, 0, 0.1262], ["O", "2a", 0.2552, 0, 0.1277], ["O", "2a", 0.2589, 0, 0.6162], ["O", "2a", 0.4908, 0, 0.4843], ["O", "2a", 0.5209, 0, 1.0055], ["O", "2a", 0.7523, 0, 0.8742], ["O", "2a", 0.7453, 0, 0.3732], ["O", "2a", 0.987, 0, 0.7361]], "relaxed_in": "r²SCAN+U (U = 1.4 eV on Ti)", "before_relaxation": {"source": "a calculated one from the Open Quantum Materials Database", "space_group": "Cm", "cell": {"a": 9.358, "b": 4.158, "c": 8.316, "beta": 116.92}, "sites": [["Ti", "2a", 0, 0, 0], ["Ti", "2a", 0.014, 0, 0.4901], ["Ti", "2a", 0.2259, 0, 0.3626], ["Ti", "2a", 0.4988, 0, 0.242], ["Ti", "2a", 0.5134, 0, 0.76], ["Ti", "2a", 0.7417, 0, 0.6247], ["Ti", "2a", 0.7555, 0, 0.1188], ["O", "2a", 0.2516, 0, 0.1196], ["O", "2a", 0.261, 0, 0.6323], ["O", "2a", 0.4851, 0, 0.4929], ["O", "2a", 0.5002, 0, 0.998], ["O", "2a", 0.755, 0, 0.8749], ["O", "2a", 0.7606, 0, 0.3772], ["O", "2a", 0.9952, 0, 0.7418]]}}, "notes_on_the_results": {"notes": ["Through its 4 to 6 O, each Ti shares edges with 3 to 10 Ti, and corners with 5 to 12 Ti (Ti–O–Ti 80 to 179°).", "Another structure of this formula, one from the Materials Project in space group P-62m, lies 56 meV per atom below the crystal. That structure has a formation energy of −2.609 eV per atom and 10.5 Å³ per atom, and is listed with 6 atoms in its primitive cell. On its own mesh of k-points, that structure's gap is zero in r²SCAN+U (a full calculation may find another magnetic order, and a gap that differs by about 1 eV). The Materials Project or the COD lists a sample in that space group.", "The lowest calculated mixture of competing phases rests on the fitted energy of Ti, with which that metal's compounds are usually off by 0.1 eV for each of its atoms, and seldom by over 0.3. Alloys and other metal-rich compounds of Ti are left out in r²SCAN+U, and one of them might lower the mixture.", "Occupations of the d shells' natural orbitals, out of 1 for each spin, with U = 1.4 eV on Ti: Ti1, majority 0.82, 0.58, 0.21, 0.17, 0.12 and minority 0.21, 0.16, 0.14, 0.13, 0.10; Ti2, majority 0.83, 0.48, 0.33, 0.21, 0.16 and minority 0.20, 0.15, 0.14 × 2, 0.13; Ti3, majority 0.82, 0.56, 0.26, 0.19, 0.18 and minority 0.19, 0.16 × 2, 0.14, 0.09; Ti4, majority 0.58, 0.35, 0.20, 0.18, 0.12 and minority 0.51, 0.36, 0.18, 0.17, 0.12. Other sites are left out.", "The electrons with a U may settle in several states, and this is the lowest that a search found in this cell.", "Its electrons could fill whole bands, but these overlap the next by at least 1.05 eV.", "The crystal comes out as a metal with its U, which suits insulators: a U favours moments, and an order of charges or orbitals that would open a gap can be missed."]}, "run_times": {"relaxation_and_ground_state": ["The learned potential PET-MAD, first guess at the structure, which DFT may not use (14 atoms): 16 s on 4 vCPUs (AMD EPYC).", "r²SCAN+U single point (14 atoms, 64 k-points, spin-polarised): 10 min on 4 vCPUs (Intel Xeon).", "r²SCAN+U single point, 28 runs (spin-polarised, light settings): from 25 s (14 atoms, 192 k-points) to 10 min (28 atoms, 120 k-points) on 16 vCPUs, summing to 76 min.", "r²SCAN+U search for the lowest filling of the orbitals, 2 runs (14 atoms, 25 k-points, spin-polarised, light settings): 45 s to 14 min each on 4 vCPUs (Intel Xeon).", "r²SCAN+U single point, 6 runs (14 atoms): from 46 s (50 k-points, spin-polarised, light settings) to 2.1 min (64 k-points, spin-polarised) on 4 vCPUs (Intel Xeon), summing to 8.1 min.", "r²SCAN+U single point, 51 runs (spin-polarised): from 16 s (14 atoms, 192 k-points, light settings) to 4.0 min (14 atoms, 576 k-points) on 16 vCPUs, summing to 54 min.", "r²SCAN+U relaxation, 8 runs (spin-polarised): from 63 s to 8.2 min (both of those: 14 atoms, 288 k-points, 7 steps) on 16 vCPUs (Intel Xeon), summing to 23 min.", "r²SCAN+U relaxation (14 atoms, 288 k-points, spin-polarised, 7 steps): 5.6 min on 16 vCPUs (Intel Xeon).", "r²SCAN+U single point with band energies (14 atoms, 576 k-points, bands at 432 k-points, spin-polarised): 1.7 min on 16 vCPUs (Intel Xeon).", "Together these used 45 vCPU-hours."]}}